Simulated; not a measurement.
{"formula": "Cu2Nb3Se6", "space_group": "Cmc2_1", "property": "plasma frequency and Fermi velocity", "method": {"name": "r²SCAN", "program": "The DFT code and BoltzTraP2 26.3.1", "known_error": "In our tests on 28 metals, its plasma frequencies missed the measured ones by 13% in the median and were mostly too high, most of all in the magnets Fe and FeSn, at 1.7 and 2.6 times the measured."}, "notes": ["BoltzTraP2 interpolated the bands from 280 irreducible k-points. The sums over the Fermi surface are at 300 K, without spin–orbit coupling. The plasma frequency is Drude's, unscreened. All electrons are taken to have one mean free path λ, which isn't calculated. Correlations that make electrons heavier are left out."], "structure": {"cell": {"a": 3.532, "b": 18.33, "c": 13.577}, "sites": [["Cu", "4a", 0, 0.0541, 0], ["Cu", "4a", 0, 0.2797, 0.0779], ["Nb", "4a", 0, 0.0568, 0.7914], ["Nb", "4a", 0, 0.2779, 0.2869], ["Nb", "4a", 0, 0.3914, 0.7897], ["Se", "4a", 0, 0.0534, 0.1706], ["Se", "4a", 0, 0.0582, 0.4122], ["Se", "4a", 0, 0.2785, 0.9064], ["Se", "4a", 0, 0.2826, 0.6656], ["Se", "4a", 0, 0.3835, 0.4134], ["Se", "4a", 0, 0.3925, 0.1677]], "relaxed_in": "r²SCAN", "starting_structure": "a calculated one from the Materials Project"}, "values": {"plasma_frequency_eV": 2.1, "rms_fermi_velocity_1e5_m_per_s": 3.19, "resistivity_times_mean_free_path_1e-16_ohm_m2": 37.0, "lowest_plasma_frequency_eV": 1.69, "highest_plasma_frequency_eV": 2.45, "resistivity_times_mean_free_path_along_best_axis_1e-16_ohm_m2": 28.0, "resistivity_times_mean_free_path_along_worst_axis_1e-16_ohm_m2": 58.0}, "ground_state": {"method": "r²SCAN", "program": "dft", "energy_above_hull_meV_per_atom": 4, "magnetic_order": "none"}, "notes_on_the_results": {"notes": ["The plasma frequency is 2.45 eV along a, 2.09 along b and 1.69 along c, with a root mean square of 2.10. On their own k-mesh, these sums have 0.33 states per eV and atom at the Fermi level.", "The resistivity times λ is 28.0 × 10⁻¹⁶ Ω m² along a, 35.6 along b and 58.0 along c, with a harmonic mean of 37.0."]}, "run_times": {"this_property": ["r²SCAN single point with band energies, 5 runs (22 atoms, 135 k-points): from 80 s (bands at 48 k-points) to 5.0 min (bands at 320 k-points) on 16 vCPUs, summing to 15 min.", "BoltzTraP2, band interpolation and Boltzmann transport, 3 runs (22 atoms, 6 bands): from 3 s (48 irreducible k-points) to 3 s (280 irreducible k-points) on 4 vCPUs (AMD EPYC), summing to 9 s.", "Together these used 4.0 vCPU-hours."]}}